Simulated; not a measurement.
{"material": "amorphous Sc₀.₈Si₀.₂O₁.₆ on Si", "family": "amorphous insulators on silicon, germanium and other cubic channels", "design": {"channel": "Si", "host": "Sc", "guest": "Si", "share": 0.2, "nitrogen": 0}, "what": "band alignment of amorphous Sc₀.₈Si₀.₂O₁.₆ and Si(001), as the mean of 10 stacks", "method": "A stack is periodic, with two abrupt interfaces on Si(001), and has no native oxide, interlayer or hydrogen. No fixed charge is added. The insulator has just enough extra anions to take the electrons of the faces' cut bonds. The insulator was melted and quenched between the faces by the learned potential PET-MAD, with every mass set to 25 u, under restraints that keep the channel whole, its back bonds free of anions, the anions apart and the film unpolarised. Then r²SCAN relaxed it for up to about eight steps at one k-point, with the channel's inner planes held, and lined up the two sides by the potentials at their atoms. The insulator's edges are medians over 6 cells of the glass alone, which PET-MAD quenched and r²SCAN relaxed. They are from PBE0 with 1/ε∞ of exact exchange, in one snapshot of PET-MAD's zero-point and 300 K vibrations. The channel's edges are HSE06's at r²SCAN's lattice, with the valence edge raised as spin–orbit coupling raises r²SCAN's. The code is our DFT code, but for the channel's lattice and spin–orbit shift and the glass's ε∞, which are VASP's. VASP is version 6.6.1, in our patched build r9 for the channel, and our patched build r10 for the permittivity. Stacks and cells of the glass are tested by their structures, with limits of our own, and those that fail are left out of the means. A stack fails if no chain of bonds leads through its insulator, if it holds a molecule of N₂, or if it partly crystallised. A cell of the glass fails for either of the last two reasons, and also counts as partly crystallised if neighbouring cations' bond-order vectors q₆ overlap by over 0.5 on average. One with a bond between two anions is also run in r²SCAN on 2×2×2 k-points, and fails unless it has a gap of at least 0.5 eV there. Any that fail several tests are counted under only one. The method's own check against measurements was made without these tests. PET-MAD gives forces in two ways, as the gradient of its energy and by a quicker direct prediction, which needn't agree with it. The glass alone was quenched with the gradient. The stacks, and the glasses in the method's own check against measurements, were quenched with the direct forces. On average, the middles of the stacks' films are 89% as dense as the glass. The optical permittivity is from r²SCAN in VASP.", "check_against_measurements": {"summary": "This method failed its check, against internal photoemission from one group on 12 channels and photoemission from seven groups on silicon. Between channels, a change in the insulator's conduction edge over the channel's valence edge was 0.68 eV off (root mean square), where 0.5 was allowed and predicting no change gives 0.70. A change of insulator was 0.69 eV off for electrons, against 0.64, and 0.87 for holes, against 0.92. Without silica, both were about twice as far off as predicting no change. Against internal photoemission, the conduction edges of insulators other than silica lay 0.5 eV too low on silicon, on average, and 0.5 eV too high on germanium. Barriers for holes were 0.7 eV too high on average, and Al₂O₃'s and HfO₂'s on silicon 0.9 to 2.3 eV too high. Nine of the alloy channels weren't compared, SiGe among them. The channel's gap, which the barrier for electrons subtracts, is unchecked, as are the density, the permittivity and the bonds.", "properties": {}}, "caveats": ["The potential feels no long-range field, and it sets where the ions near the interface end up, and so the interface's dipole. Melting eight pairs again in r²SCAN moved their mean barriers by up to 0.7 eV, and the standard errors leave that out.", "A stack has a gap if r²SCAN gives it over 0.3 eV at its one k-point. The others are averaged in, and the mean is unsound if they are the majority.", "By our own rule, a cell is partly crystallised if its cations' strongest Bragg peak is over half a perfect crystal's. Glassy ones have 0.15 to 0.4 of it, and some lie between.", "The hybrid's gaps of these glasses can miss those of real films by about 2 eV either way. Silica's is 9.9 eV against a measured 8.9 (Afanas'ev and Stesmans, 2000)."], "against_photoemission": "This very pair wasn't compared. In the check's Sc₂O₃ on Si, the insulator's conduction edge over the channel's valence edge is 0.33 eV below one group's measured value, and the barrier for holes is 0.51 eV above what follows from that group's gap of the insulator. This design may miss by another amount.", "percent_of_stacks_with_a_gap": 100.0, "channel_gap_ev": 1.117, "values": {"electron_barrier_ev": 1.978, "hole_barrier_ev": 3.221, "insulator_gap_ev": 6.316, "density_g_cm3": 3.435, "optical_permittivity": 3.733}, "standard_errors_of_sampling": {"electron_barrier_ev": 0.12, "hole_barrier_ev": 0.102, "insulator_gap_ev": 0.137, "density_g_cm3": 0.046, "optical_permittivity": 0.043}, "standard_deviation_between_stacks_ev": 0.229, "with_the_glass_edges_from": {"r2scan": {"electron_barrier_ev": 1.168, "hole_barrier_ev": 2.21}, "hse06": {"electron_barrier_ev": 1.692, "hole_barrier_ev": 2.884}, "dielectric_dependent_pbe0_at_rest": {"electron_barrier_ev": 2.109, "hole_barrier_ev": 3.403}}, "tests_of_the_structures": {"stacks": {"calculated": 10, "passed": 10}, "cells_of_the_glass": {"calculated": 6, "passed": 6}}, "definitions": "The barrier for holes is the channel's valence edge less the insulator's, and that for electrons is the insulator's conduction edge less the channel's. By our own rule, the glass's valence edge passes over one filled level for every 20 anions, which in oxides usually puts it 0.2 to 0.7 eV under the highest, and with nitrogen can put it further. Its conduction edge passes over up to as many empty levels that are spread over fewer than ten atoms.", "run_times": ["r²SCAN and HSE06 on the channel's crystal in our DFT code (8 atoms): 26 s on 16 vCPUs (Intel Xeon).", "melt and quench of the insulator on the channel with PET-MAD, 10 runs (221 atoms): 1,011 to 1,446 s each on 16 vCPUs (AMD EPYC).", "r²SCAN relaxation of the stack in our DFT code, 10 runs (221 atoms): 116 to 209 s each on 16 vCPUs (Intel Xeon).", "melt, quench and vibrations of the glass with PET-MAD, on its energy's gradient, 6 runs (104 atoms): 3,682 to 3,884 s each on 4 vCPUs (AMD EPYC).", "r²SCAN relaxation of the glass in our DFT code, 6 runs (104 atoms): 75 to 709 s each on 16 vCPUs (AMD EPYC, Intel Xeon).", "levels of the glass in our DFT code, once with HSE06 and twice with dielectric-dependent PBE0, 6 runs (104 atoms): 273 to 577 s each on 16 vCPUs (AMD EPYC, Intel Xeon)."]}